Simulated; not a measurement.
{"formula": "CaY2Cu6", "space_group": "P6/mmm", "property": "orbital make-up of the electronic states", "method": {"name": "r²SCAN, with Löwdin's projections of the states", "program": "our DFT code", "known_error": "In our tests on 61 crystals, our DFT code and VASP agreed within 0.05 eV on a centre and 1 point on a share nine times in ten, but another choice of orbitals often changes a share by 10 to 60% of itself, and typically moves a centre by 0.1 eV, or by 0.3 for an early metal's d and 0.7 for a metal's p."}, "notes": ["Our DFT code projects the states on free atoms' orbitals, made orthogonal by Löwdin's method, and our own script averages over energy, so counts and shares are approximate.", "A shell's centre is the mean energy of the middle 80% of its filled states, over all its element's atoms, and its marks are the means around their 10% and 90% points. Its count includes its share of the bonds, so a formally empty shell has one too.", "Energies are from the Fermi level, and states are counted down to −12 eV, or −17 for Y 4d. A shell may have gaps between its marks, so its centre is a mean and needn't be a level. Weight in a distant band can pull a mark far out, and the centre too.", "Densities of states are of both spins, and are converged to about 5%, except beside narrow peaks and in dips. Those at the Fermi level are averaged over about 0.1 eV, so beside a steep edge they take in its tail.", "The empty d shell of Ca is projected on for the shares, and not for the counts.", "The d shells of Ca and Y are wide enough to take in part of the neighbours' states, so their weight in the filled states and at the Fermi level can be too high."], "caution": "Some of these results are doubtful; see the notes after them.", "values": {"filled_shells": {"Y 4d": {"electrons_per_atom": 2.2, "centre_eV": -2.38, "lower_mark_eV": -4.7, "upper_mark_eV": -0.2}, "Cu 3d": {"electrons_per_atom": 9.8, "centre_eV": -3.18, "lower_mark_eV": -4.0, "upper_mark_eV": -2.3}}, "states_at_the_fermi_level_per_eV_per_atom": 0.55, "mean_states_per_eV_per_atom_in_ranges_from_the_fermi_level": {"−1.5 to 0 eV": 0.4, "−0.3 to 0 eV": 0.52, "0 to 0.3 eV": 0.58, "0 to 1.5 eV": 0.7}, "shares_at_the_fermi_level_percent": {"Y 4d": 41, "Ca 3d": 9, "Cu 3d": 8, "the rest": 42}, "states_at_the_fermi_level_per_eV_per_atom_of_its_element": {"Ca 3d": 0.43, "Y 4d": 1.02, "Cu 3d": 0.064}}, "structure": {"cell": {"a": 7.255, "c": 3.655}, "sites": [["Ca", "1a", 0, 0, 0], ["Y", "2c", "1/3", "2/3", 0], ["Cu", "6k", 0.3348, 0, 0.5]], "relaxed_in": "r²SCAN", "starting_structure": "a calculated one from the Alexandria database"}, "ground_state": {"method": "r²SCAN", "program": "our DFT code", "energy_above_hull_meV_per_atom": 31, "magnetic_order": "none"}, "notes_on_the_results": {"notes": ["Within 1.5 eV of the Fermi level the density of states, per eV and atom and averaged over about 0.1 eV, is highest (0.91) at +0.95 eV. Within 1.5 eV of the Fermi level it is lowest (0.27) at −0.70 eV.", "The rest of the states lies in shells that aren't named, such as most elements' outer s, or in no orbital, as between the atoms. At the Fermi level it is so large that the named shells are a poor description. Most metals' empty p shells aren't projected on, so their neighbours' counts and shares take in part of that weight."]}, "run_times": {"this_property": ["Our DFT code, r²SCAN single point with density of states, 2 runs (9 atoms, 360 k-points, 2,178-point k-mesh for the density of states): 15 to 19 s each on 16 vCPUs (AMD EPYC).", "Of these, the runs added for the analysis of the shells (methods run: r²SCAN) used 4.0 vCPU-minutes.", "Of these, the runs added for the analysis of the Fermi level (methods run: r²SCAN) used 5.1 vCPU-minutes.", "A calculation may also rest on runs that weren't added for it."]}}